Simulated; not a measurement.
{"material": "amorphous SiO₂/largely crystalline HfO₂ with an oxide layer of 50% Ba and 50% V", "family": "dipole layers between amorphous silica and largely crystalline hafnia", "design": {"dopant": "Ba", "codopant": "V", "share": 50}, "added_cations_1e14_per_cm2": {"Ba": 3.63, "V": 3.63}, "method": "Learned potentials made this structure. NEP89 quenched the two films, and PET-MAD relaxed them, and then, with every mass set to 25 u, melted the middle of the stack at 5000 K, held it at 3200 K for 4.5 ps, cooled it to 1400 K in 9 ps and then to 100 K, and relaxed it. r²SCAN at 500 eV (PAW, Γ point, dipole correction) then relaxed it for up to 12 steps, towards 0.12 eV/Å. Atoms tagged 0 stayed where the potentials put them, and those tagged 2 moved as one body. The undoped stacks' and crystalline oxides' values were calculated beforehand in the DFT code, with the same PAW files. A threshold shift is the vacuum step of a blank, which is the same stack with a layer of HfO₂, less this stack's.", "check_against_measurements": "This method missed its check: for six elements, differences between mean shifts were 0.32 V off, where 0.25 was allowed and predicting no change gives 0.44. That supports a large change's direction, and not its size. The other quantities are unchecked. No measured shift was compared for Ba. No measured shift was compared for V.", "limits": "There is no silicon channel, gate metal or fixed charge, and the layer was put at the interface by hand. The potentials have no explicit long-range electrostatics. PET-MAD's energies favour large dipoles more than r²SCAN's do, so it probably exaggerates differences between layers. The slab's free faces can set its gap. The melt's height is fixed by an assumed volume for each oxide, which the added thickness mostly repeats.", "note": "This is one small glass. Its step scatters from glass to glass by 0.6 to 1.2 V, depending on the layer, so only the mean of many is a prediction. A state's shares are as the DFT code divides it among the atoms, and another division would give other shares.", "zero_of_the_shifts": "The blank only adds HfO₂ to HfO₂, which should shift nothing, yet its vacuum step lies 0.26 ± 0.05 V from that of the stack with no layer, for an unknown cause. So the zero of these shifts is unsure by about that much, and those from the blank were mostly more negative than the measured ones.", "threshold_shift_of_all_cells_V": {"mean": -0.621, "standard_error": 0.083, "cells": 127, "mean_from_the_stack_with_no_layer": -0.362}, "r2SCAN": {"vacuum_step_hafnia_less_silica_eV": -2.095, "slab_gap_eV": 2.079, "highest_filled_state_shares": {"O": 0.95, "Si": 0.04, "Hf": 0.0, "V": 0.0, "Ba": 0.0}, "lowest_empty_state_shares": {"O": 0.24, "Si": 0.01, "Hf": 0.02, "V": 0.73, "Ba": 0.0}, "threshold_shift_V": 0.551, "largest_force_left_eV_per_angstrom": 0.075, "dopants": {"Ba": {"effective_coordination_number": 6.97, "oxygen_bond_angstrom": 2.804, "share_of_its_oxygens_on_Si": 0.64, "share_of_its_oxygens_on_Hf": 0.24}, "V": {"effective_coordination_number": 4.02, "oxygen_bond_angstrom": 1.736, "share_of_its_oxygens_on_Si": 0.19, "share_of_its_oxygens_on_Hf": 0.62}}, "Si_O_Si_bridges": 43, "oxygens_on_one_Si": 11, "O_O_bonds": 0}, "structure_from_the_learned_potentials": {"cell_angstrom": [10.5, 10.5, 30.0], "elements": "O Si Si Si O O O Si O O O O O O O Si O O Si Si O O Si O O Si O O Si O Si O Si O Si O O O Si O O O O O Si Si O O O Si O O O O Si O O Si O O O O O Si O Si O Si Si Si O O O O O Hf O Hf O O Hf Hf Hf Hf Hf O O O Hf O O O O Hf O Hf O O O O O O O O O O O O O Hf O Hf Hf O Hf Hf O O O O Hf Hf O O O Hf O O Hf O Hf Hf Hf O O O Hf O O O O Hf O O O O V O O Ba O O O O V O Ba Ba O O V O Ba V O O", "tags": "1110101001101010110001001000111010000111111011110110101010000101001110101111211111112121212222212212122212221221222111112111222111222211221221211111111111111111111111", "positions_angstrom": [[3.122, 7.106, 11.798], [5.85, 8.788, 10.311], [3.408, 7.04, 10.221], [6.634, 8.382, 7.529], [6.262, 1.991, 11.865], [3.826, 2.789, 8.844], [8.876, 1.233, 12.309], [9.465, 2.589, 8.297], [0.504, 2.255, 7.833], [8.718, 7.513, 12.635], [2.044, 7.149, 9.326], [0.215, 10.23, 7.791], [6.607, 8.977, 11.774], [9.564, 5.928, 6.11], [5.235, 10.427, 10.5], [0.152, 10.073, 6.155], [0.092, 3.155, 11.786], [5.709, 4.615, 11.466], [8.408, 1.641, 5.86], [4.251, 2.934, 7.304], [5.741, 6.997, 7.531], [4.279, 8.96, 18.569], [5.97, 5.375, 7.452], [7.142, 5.053, 6.388], [6.311, 7.019, 10.45], [5.689, 0.572, 6.122], [8.088, 7.968, 6.986], [10.138, 7.206, 8.42], [9.158, 2.563, 11.448], [1.573, 4.788, 13.006], [5.737, 5.572, 10.142], [8.391, 1.663, 7.495], [2.897, 2.442, 10.116], [6.766, 9.087, 8.971], [2.854, 0.858, 6.168], [1.548, 0.157, 5.496], [4.211, 0.313, 5.452], [1.682, 1.248, 9.93], [0.513, 6.934, 9.753], [6.223, 3.795, 13.854], [4.17, 5.705, 9.729], [10.323, 9.686, 12.785], [2.232, 3.83, 10.564], [4.683, 4.481, 7.005], [10.185, 8.113, 12.4], [7.969, 9.786, 17.944], [6.522, 7.266, 13.924], [9.152, 2.284, 9.855], [3.076, 2.492, 6.243], [6.527, 3.504, 12.319], [0.314, 5.561, 10.629], [6.43, 4.784, 8.888], [0.168, 8.102, 10.86], [9.149, 4.119, 7.9], [7.298, 8.335, 13.055], [2.651, 0.53, 7.778], [4.26, 8.381, 9.895], [9.586, 7.378, 6.887], [9.504, 0.503, 5.462], [8.792, 3.213, 5.461], [6.974, 1.133, 5.272], [3.715, 1.824, 11.341], [6.045, 9.573, 6.616], [5.06, 0.925, 11.728], [5.433, 1.809, 7.159], [8.686, 4.574, 6.407], [9.719, 0.724, 14.823], [9.161, 0.139, 13.466], [1.075, 4.404, 11.531], [1.196, 0.878, 8.412], [8.113, 3.724, 11.945], [10.424, 8.464, 5.989], [8.426, 5.14, 20.59], [3.448, 3.705, 18.437], [2.3, 2.01, 20.091], [2.086, 2.147, 18.122], [10.17, 1.31, 22.913], [3.221, 3.707, 20.538], [1.294, 7.358, 21.053], [1.355, 4.414, 20.657], [2.542, 9.674, 17.281], [10.409, 5.539, 20.993], [10.421, 8.628, 19.897], [6.637, 8.87, 20.591], [6.67, 5.089, 24.302], [10.468, 3.304, 14.598], [4.921, 9.041, 24.666], [5.06, 2.878, 21.032], [4.922, 7.673, 23.196], [3.514, 0.93, 17.387], [3.166, 3.838, 22.716], [6.67, 6.556, 22.907], [10.173, 3.838, 22.719], [10.17, 5.087, 24.305], [3.168, 1.309, 22.911], [9.06, 1.492, 19.431], [4.917, 3.792, 24.666], [1.423, 9.037, 24.668], [3.967, 5.634, 20.168], [10.169, 6.557, 22.912], [2.928, 3.046, 14.434], [1.422, 3.791, 24.678], [1.419, 0.98, 24.728], [8.42, 0.984, 24.727], [8.34, 2.429, 21.096], [8.416, 6.235, 24.725], [6.677, 3.836, 22.719], [4.921, 0.982, 24.72], [6.355, 5.072, 19.103], [4.92, 2.423, 23.195], [6.677, 9.086, 22.713], [10.152, 1.955, 16.295], [1.419, 7.672, 23.193], [1.419, 6.234, 24.726], [8.421, 7.674, 23.194], [4.512, 5.361, 18.145], [1.056, 0.57, 17.07], [10.045, 10.497, 20.182], [2.048, 5.666, 15.352], [5.386, 6.791, 16.794], [10.17, 10.334, 24.299], [3.17, 7.556, 19.921], [7.374, 2.752, 18.788], [8.194, 2.949, 16.255], [3.172, 6.558, 22.911], [6.672, 10.338, 24.298], [10.172, 9.087, 22.712], [4.856, 8.058, 21.063], [6.856, 3.726, 20.588], [8.383, 7.898, 20.969], [1.419, 2.425, 23.202], [8.422, 2.427, 23.2], [3.169, 10.334, 24.298], [8.425, 3.792, 24.677], [1.39, 3.222, 16.51], [6.546, 7.73, 18.974], [3.169, 5.086, 24.303], [6.674, 1.308, 22.908], [10.4, 2.493, 18.437], [4.922, 6.234, 24.728], [8.423, 9.041, 24.669], [8.098, 6.462, 18.977], [3.169, 9.086, 22.711], [3.086, 6.749, 18.128], [8.157, 5.36, 17.287], [4.615, 0.274, 13.128], [1.59, 3.932, 14.766], [10.086, 6.806, 15.812], [1.701, 8.523, 15.795], [4.355, 5.873, 13.7], [1.703, 8.938, 19.019], [5.703, 3.996, 16.779], [10.119, 6.556, 19.305], [4.266, 9.111, 16.053], [5.29, 8.438, 17.199], [8.785, 0.609, 17.505], [2.582, 9.654, 11.933], [5.177, 1.504, 15.258], [0.734, 7.388, 13.409], [6.778, 9.428, 16.903], [1.025, 7.106, 15.153], [8.969, 8.539, 18.318], [8.4, 5.292, 14.386], [7.275, 3.84, 17.371], [7.327, 10.359, 19.396], [7.889, 9.689, 13.813]]}, "structure_after_r2SCAN": {"cell_angstrom": [10.5, 10.5, 30.0], "elements": "O Si Si Si O O O Si O O O O O O O Si O O Si Si O O Si O O Si O O Si O Si O Si O Si O O O Si O O O O O Si Si O O O Si O O O O Si O O Si O O O O O Si O Si O Si Si Si O O O O O Hf O Hf O O Hf Hf Hf Hf Hf O O O Hf O O O O Hf O Hf O O O O O O O O O O O O O Hf O Hf Hf O Hf Hf O O O O Hf Hf O O O Hf O O Hf O Hf Hf Hf O O O Hf O O O O Hf O O O O V O O Ba O O O O V O Ba Ba O O V O Ba V O O", "tags": "1110101001101010110001001000111010000111111011110110101010000101001110101111211111112121212222212212122212221221222111112111222111222211221221211111111111111111111111", "positions_angstrom": [[3.178, 7.166, 11.791], [5.864, 8.826, 10.315], [3.426, 7.096, 10.21], [6.634, 8.382, 7.529], [6.288, 2.106, 11.715], [3.826, 2.789, 8.844], [8.833, 1.365, 12.323], [9.465, 2.589, 8.297], [0.504, 2.255, 7.833], [8.793, 7.663, 12.646], [2.054, 7.198, 9.336], [0.215, 10.23, 7.791], [6.645, 9.036, 11.766], [9.564, 5.928, 6.11], [5.23, 10.466, 10.517], [0.152, 10.073, 6.155], [0.117, 3.22, 11.793], [5.706, 4.706, 11.465], [8.408, 1.641, 5.86], [4.251, 2.934, 7.304], [5.741, 6.997, 7.531], [4.236, 9.317, 18.496], [5.97, 5.375, 7.452], [7.142, 5.053, 6.388], [6.315, 7.061, 10.458], [5.689, 0.572, 6.122], [8.088, 7.968, 6.986], [10.138, 7.206, 8.42], [9.177, 2.652, 11.429], [1.564, 4.93, 12.972], [5.74, 5.622, 10.117], [8.391, 1.663, 7.495], [2.885, 2.478, 10.11], [6.766, 9.087, 8.971], [2.854, 0.858, 6.168], [1.548, 0.157, 5.496], [4.211, 0.313, 5.452], [1.686, 1.272, 9.928], [0.518, 7.004, 9.753], [6.292, 3.838, 13.801], [4.176, 5.759, 9.701], [10.348, 9.864, 12.777], [2.23, 3.878, 10.548], [4.683, 4.481, 7.005], [10.244, 8.289, 12.384], [7.922, 10.231, 17.875], [6.595, 7.382, 13.937], [9.182, 2.3, 9.857], [3.076, 2.492, 6.243], [6.568, 3.585, 12.253], [0.308, 5.633, 10.626], [6.43, 4.784, 8.888], [0.201, 8.208, 10.84], [9.149, 4.119, 7.9], [7.356, 8.46, 13.064], [2.651, 0.53, 7.778], [4.28, 8.431, 9.88], [9.586, 7.378, 6.887], [9.504, 0.503, 5.462], [8.792, 3.213, 5.461], [6.974, 1.133, 5.272], [3.714, 1.883, 11.342], [6.045, 9.573, 6.616], [5.096, 1.023, 11.699], [5.433, 1.809, 7.159], [8.686, 4.574, 6.407], [9.698, 0.974, 14.813], [9.178, 0.296, 13.479], [1.079, 4.479, 11.506], [1.196, 0.878, 8.412], [8.142, 3.847, 11.86], [10.424, 8.464, 5.989], [8.385, 5.625, 20.497], [3.373, 4.138, 18.403], [2.192, 2.531, 20.137], [2.018, 2.56, 18.141], [10.154, 1.844, 22.857], [3.191, 4.196, 20.499], [1.247, 7.869, 21.008], [1.367, 5.014, 20.625], [2.492, 10.089, 17.24], [10.364, 6.058, 20.945], [10.384, 9.107, 19.828], [6.62, 9.312, 20.52], [6.654, 5.623, 24.246], [10.47, 3.565, 14.567], [4.905, 9.575, 24.61], [5.03, 3.366, 20.995], [4.905, 8.207, 23.14], [3.458, 1.328, 17.473], [3.149, 4.373, 22.66], [6.653, 7.091, 22.851], [10.157, 4.372, 22.663], [10.153, 5.622, 24.248], [3.151, 1.844, 22.854], [8.972, 1.951, 19.376], [4.901, 4.326, 24.61], [1.406, 9.572, 24.612], [4.027, 6.091, 20.11], [10.152, 7.092, 22.855], [2.965, 3.3, 14.487], [1.406, 4.325, 24.622], [1.403, 1.515, 24.672], [8.403, 1.518, 24.671], [8.306, 2.939, 21.035], [8.4, 6.77, 24.669], [6.66, 4.371, 22.662], [4.904, 1.516, 24.664], [6.329, 5.511, 18.97], [4.904, 2.957, 23.139], [6.661, 9.62, 22.656], [10.103, 2.294, 16.235], [1.403, 8.207, 23.137], [1.402, 6.768, 24.669], [8.404, 8.209, 23.138], [4.433, 5.79, 18.078], [1.013, 0.956, 17.032], [9.966, 10.963, 20.115], [2.123, 5.936, 15.292], [5.259, 7.239, 16.736], [10.154, 10.869, 24.243], [3.126, 7.985, 19.889], [7.278, 3.191, 18.732], [8.141, 3.36, 16.23], [3.155, 7.092, 22.855], [6.656, 10.872, 24.242], [10.156, 9.621, 22.656], [4.837, 8.526, 21.005], [6.816, 4.221, 20.51], [8.376, 8.388, 20.922], [1.403, 2.96, 23.146], [8.406, 2.961, 23.144], [3.153, 10.868, 24.241], [8.409, 4.326, 24.621], [1.352, 3.587, 16.486], [6.541, 8.19, 18.891], [3.152, 5.621, 24.246], [6.657, 1.843, 22.852], [10.34, 2.904, 18.388], [4.905, 6.769, 24.672], [8.407, 9.575, 24.613], [8.085, 6.91, 18.852], [3.153, 9.62, 22.655], [2.957, 7.125, 18.135], [8.121, 5.786, 17.189], [4.712, 0.428, 13.14], [1.618, 4.199, 14.746], [10.122, 7.053, 15.716], [1.69, 8.825, 15.795], [4.444, 5.955, 13.653], [1.688, 9.406, 18.992], [5.638, 4.442, 16.68], [10.094, 7.038, 19.236], [4.23, 9.607, 15.999], [5.25, 8.884, 17.128], [8.722, 1.06, 17.443], [2.664, 9.751, 11.928], [5.219, 1.744, 15.253], [0.853, 7.621, 13.381], [6.738, 9.884, 16.821], [1.086, 7.378, 15.136], [8.944, 9.0, 18.236], [8.459, 5.445, 14.299], [7.2, 4.285, 17.309], [7.268, 10.807, 19.317], [7.929, 9.814, 13.825]]}, "run_times": ["melt and quench of 2 cells with the learned potential PET-MAD, 64 runs (166 atoms): 2,913 to 5,235 s each on 4 vCPUs (AMD EPYC, Intel Xeon).", "r²SCAN relaxation, 128 runs (166 atoms): 122 to 1,188 s each on 16 vCPUs (AMD EPYC, Intel Xeon).", "HSE06 single point, 4 runs (166 atoms): 581 to 1,053 s each on 16 vCPUs (AMD EPYC)."]}